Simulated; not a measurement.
{"formula": "In5GaBr6", "space_group": "C2/m", "property": "orbital make-up of the electronic states", "method": {"name": "r²SCAN+rVV10, with Löwdin's projections of the states", "program": "our DFT code", "known_error": "In our tests on 61 crystals, our DFT code and VASP agreed within 0.05 eV on a centre and 1 point on a share nine times in ten, but another choice of orbitals often changes a share by 10 to 60% of itself, and typically moves a centre by 0.1 eV, or by 0.3 for an early metal's d and 0.7 for a metal's p."}, "notes": ["Our DFT code projects the states on free atoms' orbitals, made orthogonal by Löwdin's method, and our own script averages over energy, so counts and shares are approximate.", "A shell's centre is the mean energy of the middle 80% of its filled states, over all its element's atoms, and its marks are the means around their 10% and 90% points. Its count includes its share of the bonds, so a formally empty shell has one too.", "Energies are from the valence-band top, and states are counted down to −17 eV. A shell may have gaps between its marks, so its centre is a mean and needn't be a level. Weight in a distant band can pull a mark far out, and the centre too.", "The shares of the highest filled and the lowest empty state are means over any states that are degenerate with them. Those within 0.3 eV can differ, since a flatter band nearby can outweigh that state.", "The rest of the states lies in shells that aren't named, such as most elements' outer s, or in no orbital, as between the atoms.", "These states are calculated without spin–orbit coupling, which would split Br 4p and In 5p.", "The remaining notes are on the crystal's structure and ground state.", "The gap of a halide in r²SCAN+rVV10 is typically 25 to 35% too narrow, by our tests."], "caution": "The crystal's structure or ground state is in some doubt; see the notes after the results.", "structure": {"cell": {"a": 8.191, "b": 11.769, "c": 8.152, "beta": 101.37}, "sites": [["In", "2a", 0, 0, 0], ["In", "4g", 0, 0.3016, 0], ["In", "4h", 0, 0.1435, 0.5], ["Ga", "2d", 0, 0.5, 0.5], ["Br", "4i", 0.3047, 0, 0.8114], ["Br", "8j", 0.2147, 0.328, 0.7128]], "relaxed_in": "r²SCAN+rVV10", "starting_structure": "a calculated one from the Alexandria database"}, "values": {"filled_shells": {"In 5s": {"electrons_per_atom": 1.8, "centre_eV": -3.38, "lower_mark_eV": -5.7, "upper_mark_eV": -0.7}, "In 5p": {"electrons_per_atom": 1.0, "centre_eV": null, "lower_mark_eV": null, "upper_mark_eV": -1.5}, "Ga 4s": {"electrons_per_atom": 1.9, "centre_eV": -3.74, "lower_mark_eV": -5.9, "upper_mark_eV": -0.7}, "Ga 4p": {"electrons_per_atom": 0.9, "centre_eV": null, "lower_mark_eV": null, "upper_mark_eV": -2.0}, "Br 4p": {"electrons_per_atom": 5.3, "centre_eV": -3.25, "lower_mark_eV": -5.1, "upper_mark_eV": -1.5}}, "shares_within_0.3_eV_of_the_valence_band_top_percent": {"Br 4p": 44, "In 5s": 38, "Ga 4s": 13, "In 5p": 3, "the rest": 1}, "shares_within_0.3_eV_of_the_conduction_band_bottom_percent": {"In 5p": 72, "In 5s": 10, "Br 4p": 6, "Ga 4p": 3, "the rest": 9}, "shares_of_the_highest_filled_state_percent": {"In 5s": 50, "Br 4p": 41, "Ga 4s": 7, "In 5p": 1, "the rest": 1}, "shares_of_the_lowest_empty_state_percent": {"In 5p": 77, "Br 4p": 5, "Ga 4p": 4, "the rest": 14}}, "ground_state": {"method": "r²SCAN+rVV10", "program": "our DFT code", "energy_above_hull_meV_per_atom": 87, "magnetic_order": "none"}, "notes_on_the_results": {"notes": ["Part of In 5p lies far down, among the s bands, which pull its lower mark down to −15.0 eV, and can pull its centre too, which comes out at −4.76 eV, so neither is given as a value.", "Part of Ga 4p lies far down, among the s bands, which pull its lower mark down to −15.5 eV, and can pull its centre too, which comes out at −5.17 eV, so neither is given as a value.", "The remaining notes are on the crystal's structure and ground state.", "The crystal's relaxation moved far from the starting structure."]}, "run_times": {"this_property": ["Our DFT code, r²SCAN+rVV10 single point with density of states (12 atoms, 4×4×4 k-mesh, 567-point k-mesh for the density of states): 65 s on 16 vCPUs (Intel Xeon)."]}}